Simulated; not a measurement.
{"formula": "InGaP2", "space_group": "R3m", "property": "phonon spectrum", "method": {"name": "harmonic phonons by finite displacements in r²SCAN", "program": "The DFT code for the forces and phonopy 4.13 for the interpolation, with our own scripts for the force constants and sums", "known_error": "In our tests of r²SCAN on insulators without moments, the highest optical frequency at Γ, without any longitudinal shift, was typically 1.3% from the measured one (91 crystals) and the entropy at 298 K 1.2% (62), with nine in ten within about 6 and 4%, but one soft polar mode was 30% too low."}, "notes": ["The force constants are from frozen waves at 8 distinct wavevectors, on a superlattice that is at least 16 Å across.", "The LO–TO splitting is from Born charges and ε∞ found by perturbation theory with r²SCAN.", "The optical frequencies at Γ are without the shift of the longitudinal modes.", "The sums over the modes are given whether or not the crystal survives to each temperature, and leave out anharmonicity and thermal expansion.", "An instability between the calculated wavevectors could be missed, as could a weak one to a uniform strain.", "The Debye temperature is that of a Debye spectrum with the same mean frequency, and can lie far from the usual one, which rests on the sound waves.", "The dispersion's lines are in the reciprocal axes of the conventional cell, and run from Γ up to the wave that doubles the primitive cell. A point with * is interpolated, which is least sure for the lowest branches, and can make a real mode imaginary. At ζ = 0 the longitudinal modes have their shift for that direction.", "Wavevectors q are in the reciprocal axes of the conventional cell."], "caution": "The crystal's structure or ground state is in some doubt; see the notes after the results.", "values": {"has_imaginary_modes": false, "highest_frequency_cm-1": 380, "optical_frequencies_at_gamma_cm-1": [67, 67, 199, 313, 313, 328, 328, 328, 358], "highest_longitudinal_frequency_at_gamma_cm-1": 380, "frequencies_at_zone_boundary_cm-1": {"q = (0, 0, 3/2)": [49, 49, 63, 63, 126, 151, 313, 313, 327, 327, 347, 379], "q = (0, 1/2, 1)": [57, 64, 87, 98, 195, 216, 306, 318, 323, 341, 353, 361], "q = (1/2, 0, 1/2)": [65, 96, 101, 116, 176, 193, 306, 313, 321, 340, 363, 369]}, "dispersion_cm-1": {"(ζ, 0, 0)": {"ζ = 0": [0, 0, 0, 67, 67, 199, 313, 321, 328, 328, 358, 360], "ζ = 3/8*": [62, 81, 98, 109, 168, 195, 306, 311, 328, 338, 357, 370], "ζ = 3/4": [63, 72, 90, 106, 143, 169, 307, 314, 332, 334, 357, 370], "ζ = 9/8*": [43, 64, 74, 86, 106, 169, 311, 317, 329, 330, 349, 373], "ζ = 3/2": [57, 64, 87, 98, 195, 216, 306, 318, 323, 341, 353, 361]}, "(ζ, ζ, 0)": {"ζ = 0": [0, 0, 0, 67, 67, 199, 313, 321, 328, 328, 358, 360], "ζ = 1/6*": [58, 79, 99, 110, 137, 184, 307, 312, 331, 339, 355, 369], "ζ = 1/4": [75, 90, 110, 126, 168, 186, 297, 315, 327, 342, 361, 371], "ζ = 1/3*": [82, 90, 104, 128, 182, 187, 293, 316, 330, 342, 359, 374], "ζ = 1/2": [57, 64, 87, 98, 195, 216, 306, 318, 323, 341, 353, 361]}, "(0, 0, ζ)": {"ζ = 0": [0, 0, 0, 67, 67, 199, 313, 313, 328, 328, 344, 380], "ζ = 3/8*": [16, 16, 38, 67, 67, 195, 313, 313, 328, 328, 344, 380], "ζ = 3/4*": [30, 30, 67, 67, 74, 184, 313, 313, 327, 327, 346, 379], "ζ = 9/8*": [43, 43, 65, 65, 107, 166, 313, 313, 327, 327, 347, 379], "ζ = 3/2": [49, 49, 63, 63, 126, 151, 313, 313, 327, 327, 347, 379]}}, "density_of_states": {"bin_width_cm-1": 20, "percent_of_modes": [0, 1, 3, 10, 11, 8, 2, 2, 5, 7, 1, 0, 0, 0, 2, 15, 13, 11, 9]}, "mean_frequency_cm-1": 225, "mean_frequency_by_element_cm-1": {"In": 129, "Ga": 166, "P": 303}, "debye_temperature_of_the_mean_frequency_K": 431, "widest_gap_cm-1": 77, "branch_groups": [{"branches": 6, "range_cm-1": [0, 216], "kinetic_energy_percent": {"In": 44, "Ga": 42, "P": 14}}, {"branches": 6, "range_cm-1": [293, 380], "kinetic_energy_percent": {"P": 86}}], "zero_point_energy_meV_per_atom": 41.8, "vibrational_free_energy_meV_per_atom": {"50 K": 41, "100 K": 38, "200 K": 22, "298 K": -3, "600 K": -122, "1000 K": -338}, "vibrational_entropy_J_per_K_mol_atoms": {"50 K": 3.2, "100 K": 9.4, "200 K": 20.5, "298 K": 28.9, "600 K": 45.3, "1000 K": 57.8}, "isochoric_heat_capacity_J_per_K_mol_atoms": {"50 K": 6.0, "100 K": 12.3, "200 K": 19.5, "298 K": 22.2, "600 K": 24.2, "1000 K": 24.7}, "isochoric_specific_heat_at_298_K_J_per_g_K": 0.36, "mean_on_site_force_constant_N_per_m": {"In": 164, "Ga": 142, "P": 180}, "rms_displacement_along_one_axis_at_298_K_Å": {"In": 0.096, "Ga": 0.09, "P": 0.087}, "rms_displacement_along_one_axis_at_0_K_Å": {"In": 0.04, "Ga": 0.043, "P": 0.048}, "rms_displacement_by_axis_at_298_K_Å": {"In": {"c": 0.093, "perpendicular to c": 0.097}, "Ga": {"c": 0.089, "perpendicular to c": 0.091}, "P": {"c": 0.085, "perpendicular to c": 0.088}}}, "measured": ["Measured on InGaP2 (alloy, F-43m): highest zone-centre phonon 372 cm⁻¹ (infrared transmission).", "Measured on Ga0.5In0.5P (R3m): zone-centre LO phonon 360 cm⁻¹ (film, InP-like LO mode, spontaneously ordered alloy, approximate, Raman scattering).", "Measured on Ga0.5In0.5P (R3m): zone-centre LO phonon 380 cm⁻¹ (film, GaP-like LO mode, spontaneously ordered alloy, approximate, Raman scattering)."], "structure": {"cell": {"a": 4.014, "c": 19.761}, "sites": [["In", "3a", 0, 0, 0], ["Ga", "3a", 0, 0, 0.4997], ["P", "3a", 0, 0, 0.1293], ["P", "3a", 0, 0, 0.6187]], "relaxed_in": "r²SCAN", "starting_structure": "a calculated one from the Materials Project"}, "ground_state": {"method": "r²SCAN", "program": "dft", "energy_above_hull_meV_per_atom": 42, "magnetic_order": "none"}, "notes_on_the_results": {"notes": ["The zone's boundary is listed only where a wave doubles the cell. The softest mode there has 74% of its kinetic energy on In and 19% on P, and moves the atoms mostly perpendicular to c.", "The remaining notes are on the crystal's structure and ground state.", "Another structure of this formula, one from Alexandria in space group I-42d, lies 30 meV per atom below the crystal.", "At its size, the gap in r²SCAN is typically 20 to 40% too narrow, by our tests, and can be under half the real one."]}, "run_times": {"this_property": ["r²SCAN single point, 29 runs: from 6 s (4 atoms, 256 k-points) to 21 s (8 atoms, 128 k-points) on 4 vCPUs (AMD EPYC), summing to 7.8 min.", "r²SCAN single point, 29 runs (16 atoms, 64 k-points): 9 to 14 s each on 16 vCPUs (AMD EPYC), summing to 5.2 min.", "r²SCAN DFPT permittivity and Born charges with their ground state (4 atoms, 256 k-points, 864-point k-mesh for the density and further k-points of its own for the field's response): 76 s on 4 vCPUs (Intel Xeon 6975P-C).", "phonopy, phonon spectrum and thermal properties from given force constants (4 atoms): 1 s on 4 vCPUs (Intel Xeon).", "phonopy, phonon density of states from given force constants (4 atoms): 1 s on 4 vCPUs (AMD EPYC).", "phonopy, phonon dispersion from given force constants (4 atoms): 1 s on 4 vCPUs (AMD EPYC).", "Together these used 2.0 vCPU-hours."]}}